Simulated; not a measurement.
{"formula": "Al4C3", "space_group": "R-3m", "property": "point defect", "of": {"defect": "C vacancy", "site": ["C", "6c", 0, 0, 0.2168]}, "method": {"name": "DD-RSH-CAM supercell at one k-point, with the atoms held where r²SCAN left them after a search in PBEsol, and corrected for its size", "program": "VASP 6.6.1, with our DFT code for the band gap and the permittivities, and pydefect 0.10.1 for the correction", "known_error": "Seven anion vacancies' levels were 0.2 eV from measured ones on average."}, "notes": ["VASP then ran DD-RSH-CAM on four of the defect's structures and on the perfect cell, with the atoms held. Those are the states that were stable in r²SCAN or might become so, and the hybrid hasn't tested any other charge. The valence-band top is the perfect cell's highest level, moved by r²SCAN's step from its k-point to the true top, and the gap of 2.3 eV is DD-RSH-CAM's by our DFT code. DD-RSH-CAM's share of exact exchange falls from 100% at short range to 14% at long range, which is the inverse of the crystal's electronic permittivity, and is half way between at 0.4 Å.", "The remaining notes are on the crystal's structure and ground state.", "The gap in r²SCAN is typically 20 to 30% too narrow, by our tests."], "caution": "Some of these results are doubtful; see the notes after them.", "structure": {"cell": {"a": 3.337, "c": 24.948}, "sites": [["Al", "6c", 0, 0, 0.1301], ["Al", "6c", 0, 0, 0.2935], ["C", "3a", 0, 0, 0], ["C", "6c", 0, 0, 0.2168]], "relaxed_in": "r²SCAN", "starting_structure": "a measured one from the Crystallography Open Database"}, "values": {"host_band_gap_eV": 2.32, "stable_charges": [2, 1, 0], "further_charges_may_be_stable": true, "transition_levels": [{"charges": "+2/+1", "above_valence_band_eV": 1.64, "below_conduction_band_eV": 0.68}, {"charges": "+1/0", "above_valence_band_eV": 1.92, "below_conduction_band_eV": 0.4}]}, "ground_state": {"method": "r²SCAN", "program": "our DFT code", "energy_above_hull_meV_per_atom": 0, "magnetic_order": "none"}, "notes_on_the_results": {"notes": ["Charges from +4 to −2 were calculated, in a supercell of 63 atoms whose images lie 9.8 Å apart. There, at one k-point, VASP relaxed 15 defect structures with PBEsol, and then, with r²SCAN, the best at each charge that the defect held. A relaxation stops, often at its first step in the second functional, once it is predicted to gain under 4 meV more in the first or 8 meV in the second, and that gain is counted. One that runs out of steps may have up to 50 meV left. The size correction (after Kumagai and Oba) uses a static permittivity of 15.3 to 17.1 by axis. Of two sites it is on the one that is lowest at a charge of +4, by 1.24 eV in PBEsol. Its other charges were started only there, and on another site its levels may differ.", "As the Fermi level rises through the gap, the defect's charge seems to go from +2 to +1, then 0. (+2/+1) lies 1.64 eV above the valence-band top and 0.68 eV below the conduction-band bottom. (+1/0) lies 1.92 eV above the valence-band top and 0.40 eV below the conduction-band bottom. No negative state was found to be stable in the gap (though the crossing (0/−1) lies only 0.07 eV inside the conduction band).", "Counting from the valence-band top, the study from r²SCAN's energies, in HSE06's gap of 2.2 eV, has (+2/+1) at 1.57 eV; (+1/0) at 1.95 eV. That puts (+2/+1) 0.59 eV and (+1/0) 0.21 eV below HSE06's conduction-band bottom.", "At a charge of +2, its 5 nearest Al (at first 1.91 to 2.16 Å away) move by up to 0.3 Å outwards. At a charge of +1, with one unpaired electron, its 5 nearest Al (at first 1.91 to 2.16 Å away) move by up to 0.2 Å outwards. At a charge of 0, its 5 nearest Al (at first 1.91 to 2.16 Å away) move by up to 0.2 Å outwards and 0.1 Å inwards.", "The study in r²SCAN has these doubts, which the hybrid hasn't tested. A separate search, for the crystal's doping limits, found this defect lower, with a formation energy at the valence-band top of 4.40 eV at a charge of −1, 6.37 eV at −2, 8.61 eV at −3 and 10.94 eV at −4, though perhaps on another site. So a stable charge or a level may be missing or wrong here."]}, "run_times": {"this_property": ["Our DFT code, r²SCAN DFPT permittivity and Born charges with their ground state (7 atoms, 256 k-points, 256-point k-mesh for the field's response in a reduced basis): 16 s on 16 vCPUs (AMD EPYC).", "Our DFT code, RPA@r²SCAN dielectric matrix at one q-point with its ground state (7 atoms, 16 k-points, 720 empty bands, 150 eV screening cutoff): 12 s on 4 vCPUs (Intel Xeon).", "Our DFT code, DD-RSH-CAM single point (7 atoms, 121 k-points): 12 s on 16 vCPUs (Intel Xeon).", "Our DFT code, DD-RSH-CAM's screened stand-in single point with band energies (7 atoms, 121 k-points, bands at 3 k-points): 17 s on 16 vCPUs (Intel Xeon).", "Our DFT code, r²SCAN single point (7 atoms, 121 k-points): 3 s on 4 vCPUs (AMD EPYC).", "Our DFT code, HSE06 single point with band energies (7 atoms, 121 k-points, bands at 3 k-points): 17 s on 16 vCPUs (AMD EPYC).", "Our DFT code, r²SCAN single point with band energies (7 atoms, 432 k-points, bands at 4 k-points): 2 s on 4 vCPUs (AMD EPYC).", "Our DFT code, r²SCAN DFPT Γ-point phonons, permittivity and Born charges with their ground state (7 atoms, 256 k-points, 256-point k-mesh for the field's response in a reduced basis): 94 s on 16 vCPUs (Intel Xeon).", "pydefect, finite-size charge corrections, 19 runs: 2 to 3 s each on 4 vCPUs, summing to 47 s.", "Its runs, timed or not, include those on the perfect crystal, and the semilocal search for the defect's structures."]}}